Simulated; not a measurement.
{"formula": "Sr8CuZn2", "space_group": "P-1", "property": "magnetic ground state among collinear orders", "method": {"name": "r²SCAN", "program": "dft", "known_error": "On metals with no moment on V to Ni or in an f shell in our tests, it told rightly whether a magnet has a net moment or is an antiferromagnet in 4 of 7, gave moments to 7 of 18 that have no magnetic order, and made weak magnets' moments several times too large. Its competing phases and elements may have used any of our builds. Put on one zero, their energies agreed within 0.13 meV per atom in nine of ten, but about one magnetic run in fifty ended in another state."}, "notes": ["The moments are spins alone, and a site's is that within a sphere whose radius is about 0.4 of its atom's shortest bond.", "A label such as Zn2 counts that element's sites, in the structure's order.", "r²SCAN can give a metal moments that are too large, or that the real one lacks, and can choose the wrong order."], "caution": "Some of these results are doubtful; see the notes after them.", "values": {"magnetic_order": "ferrimagnetic", "kind_of_order_is_decided_in_this_method": false, "net_moment_μB_per_formula_unit": 0.28, "magnetisation_T": 0.007, "site_moments_μB": {"Zn2": -0.08, "Zn1": 0.16}, "spin_polarisation_at_fermi_level_percent": -2, "list_of_orders": [{"order": "parallel spins on Zn with the smaller Zn opposed", "energy_meV_per_magnetic_atom": -18.0}, {"order": "weak moments", "energy_meV_per_magnetic_atom": -15.2}, {"order": "parallel spins (0.1 μB on Zn)", "energy_meV_per_magnetic_atom": -10.1}, {"order": "spins opposed in none of the Zn–Zn pairs at 5.21 Å, all at 5.38 Å and none at 7.13 Å", "energy_meV_per_magnetic_atom": -9.5}, {"order": "parallel spins (no moment on Zn)", "energy_meV_per_magnetic_atom": 0}]}, "structure": {"cell": {"a": 7.564, "b": 8.547, "c": 16.217, "alpha": 100.46, "beta": 96.64, "gamma": 105.55}, "sites": [["Sr", "2i", 0.2231, 0.393, 0.4526], ["Sr", "2i", 0.225, 0.8854, 0.9563], ["Sr", "2i", 0.2351, 0.8766, 0.4287], ["Sr", "2i", 0.2438, 0.3689, 0.9268], ["Sr", "2i", 0.2486, 0.0687, 0.2183], ["Sr", "2i", 0.2494, 0.5513, 0.184], ["Sr", "2i", 0.2589, 0.5641, 0.717], ["Sr", "2i", 0.2645, 0.0484, 0.6887], ["Cu", "2i", 0.0042, 0.248, 0.7489], ["Zn", "2i", 0.445, 0.277, 0.0911], ["Zn", "2i", 0.4481, 0.7752, 0.5887]], "relaxed_in": "r²SCAN", "starting_structure": "a calculated one from the Alexandria database"}, "ground_state": {"method": "r²SCAN", "program": "dft", "energy_above_hull_meV_per_atom": 72}, "notes_on_the_results": {"notes": ["By their coarse meshes of k-points, the list's energies can be several meV off.", "The polarisation is averaged over about 0.1 eV, and is negative since it favours the minority spin.", "The crystal's relaxation began in space group C2/m with 11 atoms in the primitive cell, and didn't keep that symmetry.", "The magnetic order is undecided, since a rougher run with opposed spins, which are slight within the atomic spheres, ended near or below parallel spins and wasn't followed up. The values are for the lowest of the other states. Spins are parallel out to 5.19 Å, and opposed in all of the Zn1–Zn2 pairs at 5.28 Å and in none of the Zn2–Zn2 pairs at 5.35 Å.", "This is the lowest state, but for one that is told of below, found from 13 collinear starts. The list's distances and energies, per Zn, are from rougher runs with fewer k-points, on the structure relaxed from parallel spins. With the two compared states relaxed and with the full k-points, the best other state whose large spins aren't parallel (spins opposed in all of the pairs at 5.21 Å, all at 5.38 Å and none at 7.13 Å) lies 8.1 meV per Zn higher. The list leaves out further states, from −7.4 up. One rougher run, whose opposed spins are slight within the atomic spheres, ended 15.2 meV per Zn below parallel spins, and isn't counted among the other states. So parallel spins may lead by less or not at all."]}}